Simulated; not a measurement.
{"formula": "Rb2PdF6", "space_group": "Fm-3m", "property": "point defect", "of": {"defect": "interstitial Rb"}, "method": {"name": "r²SCAN supercell at one k-point, searched from several starting structures in PBEsol, relaxed in VASP, given its energies by single points in our DFT code, corrected for its size, and set against HSE06's band edges", "program": "VASP 6.6.1 for the supercells' structures, with our DFT code for their energies, our DFT code for the band edges and the permittivity, and pydefect 0.10.1 for the correction", "known_error": "This sort of defect wasn't checked systematically, but donors' levels deeper than 0.1 eV were 0.4 eV from measured ones on average, and anion vacancies' 0.6 eV; formation energies were 0.5 eV off for Schottky and Frenkel pairs, nearly all in halides, and a like calculation of neutral oxygen vacancies was 0.8 eV off. All those tests but the oxygen vacancies' had VASP's energies for the supercells, and not our DFT code's. The cells weren't relaxed again in our DFT code, which would usually change the energies only slightly. A capture's relaxation and emission peak are more sensitive to that."}, "notes": ["Charges from +1 to −1 were calculated, in a supercell of 54 atoms whose images lie 10.5 Å apart. There, at one mean-value k-point, away from Γ, VASP relaxed six defect structures with PBEsol, and then, with r²SCAN, the best at each charge that the defect held. A relaxation stops, often at its first step in the second functional, once it is predicted to gain under 4 meV more in the first or 8 meV in the second, and that gain is counted. One that runs out of steps may have up to 50 meV left. The size correction (after Kumagai and Oba) uses a static permittivity of 4.9.", "Only its likeliest places were calculated, so a lower one may have been missed. Only the nearest neighbours are listed, so longer bonds may be left out. In such a compound of Pd, HSE06's gap may be too wide as well as too narrow, and the levels' depths err with it. The edges' error also passes into the formation energies of charged states, and of those with a shallow or localised carrier.", "The remaining notes are on the crystal's structure and ground state.", "In our tests on compounds of Rh, Ir, Pd, Pt or Au with oxygen or a halogen, the gap in r²SCAN was typically 30 to 50% narrower than HSE06's, which may itself be too wide."], "caution": "Some of these results are doubtful; see the notes after them.", "structure": {"cell": {"a": 8.538}, "sites": [["Rb", "8c", 0.25, 0.25, 0.25], ["Pd", "4a", 0, 0, 0], ["F", "24e", 0.2246, 0, 0]], "relaxed_in": "r²SCAN", "starting_structure": "a calculated one from the Materials Project"}, "values": {"host_band_gap_eV": 4.61, "stable_charges": [1, 0], "further_charges_may_be_stable": true, "transition_levels": [{"charges": "+1/0", "above_valence_band_eV": 2.44, "below_conduction_band_eV": 2.18, "kind": "electron localised at the defect"}], "formation_energy_with_fermi_level_at_valence_band_top_eV": {"+1": -2.33, "0": 0.11}, "formation_energy_with_fermi_level_in_mid_gap_eV": -0.02, "growth_for_these_energies": {"favours_the_defect": "most", "chemical_potentials_from_elements_at_0_K_eV": {"Rb": -3.53}, "in_equilibrium_with": ["solid RbF from the Materials Project", "solid Rb₂PdF₄ from OQMD"]}, "opposite_growth": {"chemical_potentials_from_elements_at_0_K_eV": {"Rb": -5.81}, "in_equilibrium_with": ["F₂ gas at 1000 K and 1 bar", "solid RbPdF₅ (structure by analogy)"], "adds_to_formation_energy_eV": 2.28}, "unpaired_electrons": {"+1": 0, "0": 1}, "capture_of_a_carrier": {"charge_before": 0, "captures": "hole", "zero_phonon_line_eV": 2.43, "relaxation_energy_eV": 1.43, "mean_phonon_energy_meV": 47, "huang_rhys_factor": 30.8, "classical_barrier_to_nonradiative_capture_eV": 0.18, "emission_peak_if_radiative_eV": 1.0, "emission_width_at_300_K_eV": 0.72}}, "ground_state": {"method": "r²SCAN", "program": "our DFT code", "energy_above_hull_meV_per_atom": 0, "magnetic_order": "none"}, "notes_on_the_results": {"notes": ["Aligned by the mean electrostatic potential, HSE06's valence-band top lies 1.32 eV below r²SCAN's, and its conduction-band bottom 0.54 eV above r²SCAN's, whose gap is 2.75 eV with the supercell's settings. Unless it is said below, a deep level stays put while those edges move, so its depth changes by that edge's shift.", "The formation energies and levels are from single points in our DFT code with r²SCAN, at the same k-point, on the structures that VASP relaxed: the perfect cell's and the defect's at a charge of +1, and also as the trapped electron distorts it. The elements' energies are our DFT code's too, as the chemical potentials are. The structures, the spins, the orbitals that decide which states count and the relaxation that follows a capture are VASP's. So are r²SCAN's own gap and band edges above, and the energy by which the perfect crystal traps a carrier, which therefore compares only roughly with the energies here.", "At the level (+1/0) the electron is localised on a single Pd (one with 6 F neighbours). Its energy is taken from the orbital that it fills, in the distorted cell with that orbital empty, since r²SCAN would spread it out, and moves with the conduction-band bottom from r²SCAN to HSE06. It isn't known whether the defect can turn negative, since no starting structure put a second electron into the first one's distortion.", "At a charge of +1, it has 6 F at 2.49 Å. At a charge of 0 the defect has the localised electron. 55% of its orbital is on one Pd, with 30% in all on two F nearby. The Pd's 6 bonds to F, of 1.92 Å, lengthen by between 0.04 and 0.20 Å.", "From its element at 0 K, whatever else that would form, it costs 3.53 eV less.", "At a charge of 0 the defect can capture a hole from the valence-band top, which frees 2.43 eV. The atoms then move, by 4.7 amu^½ Å in mass-weighted distance, and give 1.43 eV to phonons, so the emission peaks at 1.00 eV. Of that relaxation, 0.45 eV is the correction for the cell's size, mostly for the ions' polarisation beyond it. The motion and its forces are only those within the cell. By the forces that set off that motion, the phonons' mean energy is 47 meV, and so the Huang–Rhys factor is 31. That makes the band 0.61 eV wide at half its height in the cold, and 0.72 eV at 300 K. The two states' parabolas cross 0.18 eV up, which is the classical barrier to capture without light. Any error in HSE06's gap passes into these energies. Stiff modes rule the phonons' mean energy, so the Huang–Rhys factor is a lower bound. The hole is taken from its band's edge, though by this method it first traps itself in this crystal, by 0.88 eV, which would lower the zero-phonon line by as much. In our tests in GaN, this method's emission peaks were 0.15 to 0.9 eV too low.", "By this method an electron also traps itself in the perfect crystal, by 1.33 eV, so no more than the rest of its depth binds it to the defect.", "F₂ is taken as no richer than at 1000 K and 1 bar, and all else is at 0 K. With the Fermi level less than 2.33 eV above the valence-band top its energy is below zero, so it would form until it had pushed the Fermi level back.", "Another form of this crystal is 2 meV per atom lower, so this one may be unstable to a distortion that this supercell can't hold."]}, "run_times": {"this_property": ["Our DFT code, r²SCAN single point (9 atoms, 4×4×4 k-mesh): 6 s on 4 vCPUs (AMD EPYC).", "Our DFT code, HSE06 single point (9 atoms, 4×4×4 k-mesh): 11 s on 16 vCPUs (AMD EPYC).", "Our DFT code, r²SCAN single point with band energies (9 atoms, 5×5×5 k-mesh, bands at 4 k-points): 7 s on 4 vCPUs (AMD EPYC).", "Our DFT code, r²SCAN DFPT Γ-point phonons, permittivity and Born charges with their ground state (9 atoms, 5×5×5 k-mesh, further k-points of its own for the field's response): 17 s on 16 vCPUs (AMD EPYC).", "pydefect, finite-size charge corrections, 13 runs: 2 to 4 s each on 4 vCPUs (AMD EPYC), summing to 28 s.", "Our DFT code, r²SCAN single point, 3 runs (1 k-point): from 28 s (55 atoms, charged cell) to 2.3 min (54 atoms) on 4 vCPUs (Intel Xeon), summing to 3.4 min.", "Our DFT code, r²SCAN single point with band energies (9 atoms, 5×5×5 k-mesh, bands at 16 k-points): 10 s on 4 vCPUs (Intel Xeon).", "Its runs, timed or not, include those on the perfect crystal, and any on an element, but not those behind its hull of competing phases."]}}